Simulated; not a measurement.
{"property": "capture of carriers at a defect's level", "host": "wurtzite ZnO", "formula": "ZnO", "space_group": "P6_3mc", "defect": "As on a site of O", "symbol": "As_O", "level": "(+3/+2)", "series": ["Capture at the levels of As_O in wurtzite ZnO", "Capture at the (+3/+2) level of As_O in wurtzite ZnO, alone and with a neighbouring defect", "Capture at the (+3/+2) level of defects on a site of O in wurtzite ZnO", "Capture at the (+3/+2) level of As on an anion's site, in several hosts"], "method": "Every value is calculated by DFT, and not measured, in our plane-wave PAW DFT code. Each is under its method's name: the screened hybrid HSE06; DD-r²SCAN, which is r²SCAN with a share of 1/ε∞ = 0.229 of unscreened exact exchange; the middle-range hybrid HISS; or plain r²SCAN, whose gap is too narrow. The cell has 140 sites, on r²SCAN's lattice, with one mean-value k-point and smooth cutoffs centred on 510 eV (HSE06 and HISS) and 540 eV (DD-r²SCAN and r²SCAN). Each charge's start came from a search of many sites, shapes and spins in r²SCAN and HSE06. HSE06 relaxed those starts. To find two states that a downhill path joins, one charge's structure is then given the other charge and relaxed. Each method relaxed both states at those spins, and followed each along the line through the minima, with closed shells kept unpolarised. Lower electronic states were searched for at both minima's structures, and not at the other points. The points take a looser SCF tolerance than the default, which moved a test's energy by under 0.2 meV. Where the carrier leaves its orbital on the defect, the difference of the two curves is extended as a straight line. Levels have Kumagai and Oba's correction (Phys. Rev. B 89, 195205), and count from that method's own band edges. The ions beyond the cell are added, as a second vibration that a point charge displaces, to the relaxation energies, Huang–Rhys factors, light, barriers and cross-sections. Cross-sections follow Alkauskas, Yan and Van de Walle (Phys. Rev. B 90, 075202), on each method's anharmonic curves. All take HSE06's electron–phonon coupling with the bands within 26 meV of the edge, uncorrected for the cell's charge, and a point charge's Sommerfeld factor at HSE06's harmonic mean mass. That analysis is by our own code. There is no spin–orbit coupling, dispersion term, vibrational entropy or narrowing of the gap by vibrations.", "lab_check": {"result": "This kind missed most of the marks that were set before it was compared with measurements. Only its levels passed. The figures are HSE06's, mostly for Si, Ge and GaN, and no gate oxide or silicon nitride was checked.", "levels": "Passed in HSE06 and DD-r²SCAN, and missed in the other two. 55 of 57 were found, and missed by 0.13 eV on average (10% of the gap), and by up to 0.67. DD-r²SCAN's missed by 0.13, HISS's by 0.18 and r²SCAN's by 0.28. Differences within a host missed by 0.14 eV, which is 90% of their mean size, though those over 0.2 eV had the right sign in 93% of pairs. The only three in oxides (Ga₂O₃ and ZnO) were all about 0.4 eV too shallow (34 to 71% of their depth). HSE06's gaps of GaN and AlN are 8% too narrow, and the other hybrids' 5 to 16% too wide. Oxides' gaps may be further off.", "relaxation_energies": "Missed. 20 were too large by 0.17 eV on average (53% of the measured mean), as an offset and not a factor, and the other hybrids' were larger still. In GaN about 0.07 eV of that comes from how the measured ones are defined. Changes within a host were good to 28%, and those over 0.1 eV had the right sign in 96% of pairs. Ten phonon energies were 37% too low, largely as they leave out the ions beyond the cell.", "light": "Missed. All 16 energies were too low, by 0.45 eV on average (17%; DD-r²SCAN's missed by 12% and HISS's by 11%) and by up to 1.3 in ZnO, though changes over 0.2 eV within a host all had the right sign. Ten widths in GaN were within 11% on average, but their order was unreliable.", "cross_sections": "Missed badly. 30 of 44 got a value. The 16 that release under three times their relaxation energy were off by a median factor of 10, and by up to 10⁵. The other 14 were off by a median factor of about 6,000, and by up to 10¹⁰ or more, nearly all too low, as were all 7 at attractive centres.", "barriers": "Missed. The cross-sections' own had a value for only 11, which missed by 0.02 eV on average, or as much as their size. Of the 16 classical barriers on the curves, 8 were under 0.1 eV, and the rest were 0.12 to 2.3 eV. So a high barrier or a small cross-section here doesn't show that the real capture is slow."}, "known_error": "A random sample, of 69 levels of 25 defects, was repeated in HSE06 in a cell about twice as large, at one k-point. In gaps over 2 eV the levels moved by 0.3% of the gap on average, the relaxation energies by 1.5% of their mean and the barriers by 5% of theirs. In narrower gaps those were 1.3%, 7% and 27%, the last mostly in a few cases. Cross-sections typically moved under twofold, but at worst by over 10⁵ (in Ge). By the later, fuller set of those repeats, about one in nine distances between the minima, and one in seven Huang–Rhys factors, moved by 10% or more. Searching 26 crossings in all coordinates changed their barriers by about 20% of their mean, and lowered 5 by over 0.1 eV. In a small cell, VASP's HSE06 repeated 172 sums of the two relaxation energies to 0.3% of their mean in the wider gaps, and to 0.5% in the narrower. In one more it ended in another electronic state, and was 55% higher. A barrier that rests on an extended curve is rough. Searching 47 defects again, with three times the random moves, found a state that was over 0.1 eV lower at 5 of their 154 stable charges (3%), all in oxides.", "definitions": "Q is the mass-weighted distance along the straight line from the higher charge's minimum (x = 0) to the lower's (x = 1). A charge's relaxation energy is its energy at the other's structure above its own minimum. Its phonon energy is from the cell's curvature along Q about that minimum, and its Huang–Rhys factor counts the phonons in its relaxation. A barrier on the curves is the least classical energy at which the two states meet, with the carrier at its band's edge. Tunnelling or a crossing off the line can make a real activation energy far lower, and a repulsive centre's field adds to it. Marcus's is (released − λ)²/4λ, for the mean relaxation energy λ, where the two are within twofold. A capture is inverted if it releases more than the final charge's relaxation energy. Light's energies are vertical ones, between the level and that band's edge. They're given where they lie in the gap and both charges keep the carrier on the defect, and don't show that it glows. A width is at half height, for a Gaussian. It takes one vibration along the line for all those in the cell, and so is narrower than they would give wherever soft and stiff ones both take part. A cross-section is for direct capture by many phonons alone, into one final structure, and is the coefficient over √(3kT/m), with the density-of-states mass. It leaves out capture through excited or hydrogen-like states, other vibrations, Auger capture and light, so a real one can be far larger. The carrier is taken to be in its band, though many oxides trap holes by themselves. A host's atom between the sites, with an empty site beside it, has sometimes just swung aside by about 1 Å, with its bonds whole. A small v is a vacancy.", "notes_with_values_in_HSE06_unless_they_name_another_method": ["Some of these results are doubtful; see the notes after them."], "band_gap_eV": {"HSE06": 2.54, "DD-r²SCAN": 3.35, "HISS": 3.46, "r²SCAN": 1.26}, "level_above_valence_band_eV": {"HSE06": 1.29, "DD-r²SCAN": 1.63, "HISS": 1.82, "r²SCAN": 0.21}, "distance_between_the_minima_u½Å": {"HSE06": 13.57, "DD-r²SCAN": 13.61, "HISS": 13.49, "r²SCAN": 13.57}, "longest_move_of_an_atom_Å": {"HSE06": 1.01, "DD-r²SCAN": 1.01, "HISS": 1.02, "r²SCAN": 1.01}, "part_of_each_relaxation_energy_from_ions_beyond_the_cell_eV": 0.21, "states": [{"charge": 3, "net_spin_μB": 0, "structure_in_HSE06": "One Zn lies between the sites, with 2 O at 1.87 to 1.88 Å, 1 As at 2.31 Å and 2 Zn at 2.63 to 2.68 Å. One As lies between the sites, with 2 O at 1.83 to 1.84 Å and 2 Zn at 2.31 to 2.61 Å. A 4-fold site of Zn is empty, 1.08 Å from the Zn and 1.34 Å from the As. A 4-fold site of O is empty, 2.51 Å from the Zn and 1.31 Å from the As. The two empty sites are 1.97 Å apart. Those two atoms are 2.31 Å apart. Of the host's other atoms, these have drawn together: Zn–O from 3.23 to 2.21 Å. Of the host's other atoms, these have drawn apart: Zn–O from 1.98 to 3.16 Å.", "relaxation_energy_eV": {"HSE06": 1.82, "DD-r²SCAN": 1.92, "HISS": 2.08, "r²SCAN": 1.24}, "phonon_energy_meV": {"HSE06": 29, "DD-r²SCAN": 30, "HISS": 31, "r²SCAN": 27}, "Huang_Rhys_factor": {"HSE06": 58.0, "DD-r²SCAN": 61.0, "HISS": 63.0, "r²SCAN": 40.0}}, {"charge": 2, "net_spin_μB": 1, "structure_in_HSE06": "One Zn lies between the sites, with 4 O at 1.91 to 2.11 Å, 1 As at 2.63 Å and 2 Zn at 2.68 to 2.69 Å. One As lies 0.49 Å from a 4-fold site of O, with 1 O at 1.88 Å and 4 Zn at 2.46 to 2.63 Å. A 4-fold site of Zn is empty, 1.00 Å from the Zn and 1.63 Å from the As. Those two atoms are 2.63 Å apart. Of the host's other atoms, these have drawn apart: Zn–O from 1.98 to 3.32 Å.", "relaxation_is_a_rough_one_from_an_extended_curve_in": "HSE06, DD-r²SCAN, HISS and r²SCAN", "relaxation_energy_eV": {"HSE06": 1.88, "DD-r²SCAN": 1.97, "HISS": 2.09, "r²SCAN": 1.73}, "phonon_energy_meV": {"HSE06": 22, "DD-r²SCAN": 22, "HISS": 23, "r²SCAN": 22}, "Huang_Rhys_factor": {"HSE06": 80.0, "DD-r²SCAN": 83.0, "HISS": 87.0, "r²SCAN": 73.0}}], "electron_capture": {"reaction": "As_O(+3) + e⁻ → As_O(+2)", "centre": "attractive", "energy_released_eV": {"HSE06": 1.26, "DD-r²SCAN": 1.72, "HISS": 1.64, "r²SCAN": 1.05}, "barrier_rests_on_an_extended_curve_in": "HSE06, DD-r²SCAN, HISS and r²SCAN", "barrier_on_the_curves_eV": {"DD-r²SCAN": 0.03, "HISS": 0.09}, "Marcus's_barrier_eV": {"HSE06": 0.05, "DD-r²SCAN": 0.01, "HISS": 0.02, "r²SCAN": 0.03}, "doubts_on_the_cross_section": "An attractive centre often captures much faster through its hydrogen-like states. A value over 1.7e-13 cm² passes what s-wave scattering allows at 300 K, so it only shows that the capture is very fast.", "direct_multiphonon_cross_section_at_300_K_cm²": {"HSE06": 2.9e-15, "DD-r²SCAN": 5.5e-13, "HISS": 6.5e-14, "r²SCAN": 2.3e-16}, "its_range_among_the_hybrids_in_decades": 2.3, "in_HSE06": {"coupling_eV_per_u½Å": 0.013, "coupling_taken_at": "As_O(+2)", "Sommerfeld_factor_at_300_K": 27.0, "coefficient_at_300_K_cm³_per_s": 6.9e-08, "cross_section_cm²": {"150 K": 7.3e-17, "450 K": 1.1e-14}, "its_activation_energy_near_300_K_eV": 0.1}}, "hole_capture": {"reaction": "As_O(+2) + h⁺ → As_O(+3)", "centre": "repulsive", "energy_released_eV": {"HSE06": 1.29, "DD-r²SCAN": 1.63, "HISS": 1.82, "r²SCAN": 0.21}, "barrier_on_the_curves_eV": {"HISS": 0.07}, "Marcus's_barrier_eV": {"HSE06": 0.04, "DD-r²SCAN": 0.01, "HISS": 0.01, "r²SCAN": 0.27}, "doubts_on_the_cross_section": "In HSE06 the curves cross close to the minimum at which the coupling was taken, where a coupling that is linear in the move vanishes, so the cross-section may be off tenfold or more, mostly by being too small. A point charge overstates the repulsion of so heavy or weakly screened a carrier.", "direct_multiphonon_cross_section_at_300_K_cm²": {"HSE06": "under 1e-24", "r²SCAN": "under 1e-24"}, "in_HSE06": {"coupling_eV_per_u½Å": 0.0035, "coupling_taken_at": "As_O(+2)", "Sommerfeld_factor_at_300_K": 7.1e-06}}, "agreement_between_methods": {"the_level_lies": {"in the gap's upper half": "HSE06 and HISS", "in the gap's lower half": "DD-r²SCAN and r²SCAN"}, "the_lower_barrier_on_the_curves_is": {"the electron's": "HSE06, DD-r²SCAN and r²SCAN", "neither, within 0.05 eV or both too high": "HISS"}, "the_electron's_capture_is": {"not inverted": "HSE06, DD-r²SCAN, HISS and r²SCAN"}, "the_hole's_capture_is": {"not inverted": "HSE06, DD-r²SCAN, HISS and r²SCAN"}, "range_of_λ_among_the_hybrids_as_percent_of_its_mean": 12}, "atoms_in_HSE06": {"orbital_that_takes_the_carrier": "By Löwdin's projections at x = 0.44 and one k-point, which can make like atoms differ, it has 54% on As1 (mostly p), 16% on O1 (mostly p) and 6% on Zn3 (mostly s), and 3% on the half of the atoms that is furthest from the defect.", "bonds_and_near_distances_that_change_most_Å_from_+3_to_+2": ["O1–As1 1.827 → 3.087", "Zn3–As1 3.552 → 2.460", "Zn1–O1 2.950 → 1.927", "Zn1–Zn5 2.682 → 3.306", "Zn1–Zn4 2.629 → 2.956", "Zn6–As1 2.850 → 2.633"], "columns": "atom | place at x = 0, in Å from the defect's middle | move to x = 1, in Å | moments at x = 0 and 1, in μB | Bader charges likewise", "nearest_atoms": ["As1 | 0.23 0.65 -0.69 | -0.98 -0.12 -0.06 | 0.00 0.53 | 0.80 0.16", "Zn1 | 0.24 -1.10 0.82 | 0.81 0.55 -0.27 | 0.00 0.11 | 1.04 1.20", "O1 | 2.03 0.87 -0.47 | 0.27 -0.20 0.19 | 0.00 0.04 | -1.26 -1.28", "O2 | 0.45 -0.12 -2.35 | -0.22 0.06 0.11 | 0.00 0.06 | -1.26 -1.23", "O3 | 0.56 -0.39 2.52 | 0.07 0.10 -0.15 | 0.00 0.04 | -1.28 -1.29", "O4 | 0.56 -2.54 -0.34 | 0.08 0.31 0.05 | 0.00 0.04 | -1.28 -1.28", "Zn2 | -0.95 2.80 0.22 | 0.03 -0.01 0.02 | 0.00 0.02 | 1.21 1.17", "Zn3 | -2.97 -0.47 0.37 | 0.20 0.00 -0.13 | 0.00 0.02 | 1.26 1.17", "Zn4 | 0.61 -2.31 3.12 | -0.05 0.12 -0.17 | 0.00 0.00 | 1.29 1.31", "Zn5 | -1.17 -3.31 0.25 | 0.12 0.21 0.04 | 0.00 0.00 | 1.30 1.32", "Zn6 | -1.13 0.79 -3.19 | -0.10 0.01 -0.13 | 0.00 0.04 | 1.29 1.27"]}, "curves_in_HSE06": {"columns": "x | Q in u½Å | the cell's energy in eV above its own minimum, of As_O(+3) | of As_O(+2). Brackets mark a point that the curve leaves out, as one charge's electrons are changing their state there or before it, and a dash one that wasn't obtained.", "points": ["-0.29 | -3.95 | 2.667 | (3.701)", "-0.23 | -3.14 | 1.453 | (2.487)", "-0.17 | -2.25 | 0.634 | (1.668)", "-0.11 | -1.53 | 0.259 | (1.290)", "0.00 | 0.00 | 0.000 | (1.015)", "0.11 | 1.51 | 0.155 | (1.099)", "0.22 | 3.01 | 0.488 | (1.153)", "0.33 | 4.52 | 0.856 | 1.061", "0.44 | 6.03 | 1.175 | 0.898", "0.56 | 7.54 | 1.405 | 0.692", "0.67 | 9.05 | 1.544 | 0.468", "0.78 | 10.55 | 1.610 | 0.258", "0.89 | 12.06 | 1.596 | 0.089", "1.00 | 13.57 | 1.612 | 0.000", "1.16 | 15.67 | 2.009 | 0.330", "1.20 | 16.33 | 2.299 | 0.617", "1.29 | 17.50 | (3.116) | 1.440", "1.37 | 18.57 | (4.326) | 2.659"]}, "host_crystal": {"primitive_cell_Å": ["3.2354 0.0000 0.0000", "-1.6177 2.8020 0.0000", "0.0000 0.0000 5.2115"], "supercell_matrix": [[2, 4, -1], [1, -3, -1], [-4, -3, -1]], "nearest_image_Å": 12.4, "means_over_directions_in_r²SCAN": {"optical_permittivity": 4.36, "static_permittivity": 9.08, "mean_longitudinal_optical_phonon_meV": 70}, "masses_of_one_band_and_valley_in_HSE06": {"electron": {"density_of_states": 0.25, "harmonic_mean": 0.25}, "hole": {"density_of_states": 1.7, "harmonic_mean": 0.7}}}, "notes_on_the_results": {"notes_with_values_in_HSE06_unless_they_name_another_method": ["In As_O(+3), As has left its site.", "The search for starts, in HSE06 or r²SCAN, met a state well under its own lowest As_O(+3), at this charge or another, in which the host had rearranged further or another defect had formed. That state wasn't taken as a start.", "At the other charge's structure As_O(+3) has a lower electronic state than the one whose values are given: by 0.42 eV in HSE06 (net spin 2 μB), 0.57 eV in DD-r²SCAN (net spin 2 μB), 0.52 eV in HISS (net spin 2 μB) and 0.29 eV in r²SCAN (net spin 2 μB).", "As_O(+2) is never the lowest charge (a negative U), by at least 0.11 eV: +3 and +1 are equal at 1.17 eV from the valence band's edge.", "In HSE06, DD-r²SCAN and HISS an atom moves by over 0.6 Å, so one straight vibration describes the change only roughly.", "In r²SCAN a curve has a hump between the minima, so the straight line is a poor path, and its barriers, phonon energies and cross-sections may be far off."]}, "run_times": ["HSE06 relaxation and search for lower electronic states in our DFT code, 3 runs (140 atoms): 18 to 41 s each on one H100.", "HSE06 in our DFT code: both charges' relaxations, the points of both curves, and the searches for lower electronic states (140 atoms): 240 s on one H100.", "HSE06 relaxation of the perfect supercell, and band edges in the primitive cell, in our DFT code (140 atoms): 13 s on one H200.", "HSE06 electron–phonon couplings with the band edges in our DFT code (140 atoms): 82 s on one H100.", "DD-r²SCAN in our DFT code: both charges' relaxations, the points of both curves, and the searches for lower electronic states (140 atoms): 386 s on one H100.", "DD-r²SCAN relaxation of the perfect supercell, and band edges in the primitive cell, in our DFT code (140 atoms): 17 s on one H200.", "HISS in our DFT code: both charges' relaxations, the points of both curves, and the searches for lower electronic states (140 atoms): 313 s on one H100.", "HISS relaxation of the perfect supercell, and band edges in the primitive cell, in our DFT code (140 atoms): 26 s on one H200.", "r²SCAN in our DFT code: both charges' relaxations, the points of both curves, and the searches for lower electronic states (140 atoms): 1,027 s on 32 vCPUs (AMD EPYC 9755).", "r²SCAN relaxation of the perfect supercell, and band edges in the primitive cell, in our DFT code (140 atoms): 12 s on 32 vCPUs (AMD EPYC)."]}